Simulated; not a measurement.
{"formula": "La4ThP5", "space_group": "I4/m", "property": "optical response and colour of a metal", "method": {"name": "r²SCAN+rVV10", "program": "dft", "known_error": "In our tests on 21 metals, its reflectance near 633 nm missed the measured one by 4 percentage points in the median, but by 19 to 28 in copper, TiN and AuAl₂, and in an earlier test by 38 in VN."}, "notes": ["The spectrum is that of independent particles, without local fields or spin–orbit coupling. The free electrons' damping isn't calculated, but taken as 0.1 eV. The transitions between bands are smeared by 0.1 eV, and their lifetimes, which would smooth peaks and dips, are left out.", "A reflectance is a flat surface's at normal incidence, and the colour is that of its mirror reflection in daylight. They and ε are means over polarisations. The film is free-standing and has that mean ε, and the sunlight is AM1.5G. The sphere is far smaller than the wavelength, and a value for a range is a mean over photon energy.", "r²SCAN+rVV10 misplaces the f levels of La, so the transitions from or to them are unreliable.", "The lowest plasmon is taken as the first energy at which ε₁ rises through zero with an ε₂ under 2, or under 5 if that zero is sharp. The strongest peak of energy loss can lie far higher."], "values": {"unscreened_plasma_energy_of_free_electrons_eV": 3.02, "polarisation_of_plasmon_and_onset": "none, as they are those of the mean ε", "lowest_plasmon_eV": 0.94, "interband_onset_eV": null, "width_of_clear_window_above_plasmon_eV": 0.39, "reflectance_percent": {"450 nm": 30, "550 nm": 32, "633 nm": 34, "650 nm": 34}, "permittivity_at_633_nm": {"ε1": 9.6, "ε2": 7.9}, "interband_ε2": {"0.5 eV": 1.4, "0.75 eV": 0.51, "1 eV": 0.3, "1.25 eV": 0.52, "1.5 eV": 3.1, "2 eV": 7.9, "3 eV": 7.5, "5 eV": 6.9}, "colour_CIELAB": {"L*": 64, "a*": 1, "b*": 2, "C*": 3}, "sunlight_absorbed_by_an_opaque_piece_percent": 66, "daylight_through_a_10_nm_film_percent": 46, "width_of_hyperbolic_range_eV": 0.0, "absorption_of_a_small_sphere_in_water_um2_per_um3": {"400 to 700 nm": 9.9, "700 to 1350 nm": 3.2}, "mean_interband_ε2_from_800_to_2500_nm": 0.92}, "structure": {"cell": {"a": 9.492, "c": 5.998}, "sites": [["La", "8h", 0.1992, 0.4011, 0], ["Th", "2a", 0, 0, 0], ["P", "2b", 0, 0, 0.5], ["P", "8h", 0.0975, 0.7072, 0]], "relaxed_in": "r²SCAN+rVV10", "starting_structure": "a calculated one from the Alexandria database"}, "ground_state": {"method": "r²SCAN+rVV10", "program": "dft", "energy_above_hull_meV_per_atom": 3, "magnetic_order": "none"}, "notes_on_the_results": {"notes": ["The free electrons' plasma energy is 3.02 eV (3.0 across c and 3.1 along c). With the transitions between bands, the lowest plasmon lies at 0.94 eV, where the mean ε₁ rises through zero and ε₂, with the free electrons' part, is 1.5. By axis, the lowest plasmons are: 0.95 eV across c and 0.93 eV along c.", "Up to 8 eV, the mean ε₂ of the transitions between bands has local peaks of 8.1 at 2.1 eV, 12 at 4.4 eV and 9.7 at 6.8 eV. It is already over 1 at 0.3 eV, the lowest energy that is looked at, so no onset is given. But it falls under 1 higher up. Counting only energies below 5 eV, it stays there longest from 0.56 eV, and that stretch ends at 1.32 eV. It stays under 1 from the plasmon up to 1.32 eV, which is a clear window of 0.39 eV.", "Between 0.5 and 5 eV, a small sphere of it in water absorbs with its most prominent peak at 0.83 eV, where its cross-section for each volume is 43 μm² per μm³ and ε is −3.1 + 1.9i for the polarisation that absorbs most. By 5 eV that cross-section has risen further, to 56. The sphere's plasmon needs ε₁ near −3.5 and a small ε₂."]}, "run_times": {"this_property": ["r²SCAN+rVV10 single point with independent-particle optics (10 atoms, 256 k-points, 128-point k-mesh for the optics, 178 bands, k·p interpolation between the k-points): 59 s on 16 vCPUs (Intel Xeon)."]}}